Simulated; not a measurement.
{"material": "amorphous AlLaO₃ on Ga₂AsSb", "family": "amorphous insulators on silicon, germanium and other cubic channels", "design": {"channel": "Ga2AsSb", "host": "La", "guest": "Al", "share": 0.5, "nitrogen": 0}, "what": "one periodic stack of amorphous AlLaO₃ and Ga₂AsSb(001), with two interfaces", "formula": "Al29Ga48La29As20O99Sb20", "method": "A stack is periodic, with two abrupt interfaces on Ga₂AsSb(001), and has no native oxide, interlayer, hydrogen or fixed charge. Both of the channel's faces end in Ga. The insulator has just enough extra anions to take the electrons of the faces' cut bonds. The channel is an unstrained, ordered cell of eight atoms, and not a random alloy. The insulator was melted and quenched between the faces by the learned potential PET-MAD, with every mass set to 25 u, under restraints that keep the channel whole, its back bonds free of anions, the anions apart and the film unpolarised. Then r²SCAN relaxed it for up to about eight steps at one k-point, with the channel's inner planes held, and lined up the two sides by the potentials at their atoms. The insulator's edges are medians over 6 cells of the glass alone, which PET-MAD quenched and r²SCAN relaxed. They are from PBE0 with 1/ε∞ of exact exchange, in one snapshot of PET-MAD's zero-point and 300 K vibrations. The channel's edges are HSE06's at r²SCAN's lattice, with the valence edge raised as spin–orbit coupling raises r²SCAN's. The code is our DFT code, but for the channel's lattice and spin–orbit shift and the glass's ε∞, which are VASP's.", "check_against_measurements": {"summary": "This method failed its check, against internal photoemission from one group on 12 channels and photoemission from seven groups on silicon. Between channels, a change in the insulator's conduction edge over the channel's valence edge was 0.68 eV off (root mean square), where 0.5 was allowed and predicting no change gives 0.70. A change of insulator was 0.69 eV off for electrons, against 0.64, and 0.87 for holes, against 0.92. Without silica, both were about twice as far off as predicting no change. Against internal photoemission, the conduction edges of insulators other than silica lay 0.5 eV too low on silicon, on average, and 0.5 eV too high on germanium. Barriers for holes were 0.7 eV too high on average, and Al₂O₃'s and HfO₂'s on silicon 0.9 to 2.3 eV too high. Nine of the alloy channels weren't compared, SiGe among them. The channel's gap, which the barrier for electrons subtracts, is unchecked, as are the density, the permittivity and the bonds.", "properties": {}}, "caveats": ["The potential feels no long-range field, and it sets where the ions near the interface end up, and so the interface's dipole. Melting eight pairs again in r²SCAN moved their mean barriers by up to 0.7 eV, and the standard errors leave that out.", "A stack has a gap if r²SCAN gives it over 0.3 eV at its one k-point. The others are averaged in, and the mean is unsound if they are the majority.", "By our own rule, a cell is partly crystallised if its cations' strongest Bragg peak is over half a perfect crystal's. Glassy ones have 0.15 to 0.4 of it, and some lie between.", "The hybrid's gaps of these glasses can miss those of real films by about 2 eV either way. Silica's is 9.9 eV against a measured 8.9 (Afanas'ev and Stesmans, 2000)."], "this_stack": {"electron_barrier_ev": 2.814, "hole_barrier_ev": 2.926, "r2scan_gap_at_one_k_point_ev": 1.385}, "mean_of_all_stacks": {"electron_barrier_ev": 2.768, "hole_barrier_ev": 2.972, "percent_with_a_gap": 90.0}, "partly_crystallised": false, "strongest_bragg_peak_of_the_cations": 0.159, "mean_atom_of_the_channel_faces": {"bonds_to_insulator_anions": 1.938, "bonds_to_insulator_cations": 0.0, "bonds_along_the_face": 0.0, "share_with_under_four_bonds": 0.062}, "largest_force_left_ev_angstrom": 0.047, "quench_ps": 13.8, "structure_from_learned_potential": {"lattice_angstrom": [[11.814, 0.0, 0.0], [0.0, 11.814, 0.0], [0.0, 0.0, 33.367]], "sites_fractional": [["Ga", 0.0482, 0.0157, 0.4461], ["Ga", 0.2202, 0.2487, 0.4398], ["Ga", 0.0059, 0.461, 0.4399], ["Ga", 0.2664, 0.7825, 0.4447], ["Ga", 0.4859, 0.9552, 0.4502], ["Ga", 0.7753, 0.2984, 0.4391], ["Ga", 0.5338, 0.5019, 0.4449], ["Ga", 0.7188, 0.726, 0.4299], ["As", 0.1235, 0.3656, 0.3912], ["Sb", 0.3871, 0.1257, 0.4067], ["As", 0.138, 0.8837, 0.3977], ["Sb", 0.3705, 0.6153, 0.4053], ["As", 0.6348, 0.3845, 0.3954], ["Sb", 0.8816, 0.125, 0.3997], ["As", 0.6109, 0.8706, 0.3946], ["Sb", 0.8895, 0.6185, 0.3995], ["Ga", 0.0063, 0.2449, 0.3507], ["Ga", 0.2532, 0.0109, 0.3554], ["Ga", 0.0142, 0.754, 0.3552], ["Ga", 0.2427, 0.5027, 0.3541], ["Ga", 0.5108, 0.2477, 0.3559], ["Ga", 0.7385, 0.9996, 0.3543], ["Ga", 0.4967, 0.738, 0.3542], ["Ga", 0.7491, 0.509, 0.3524], ["As", 0.125, 0.125, 0.3098], ["Sb", 0.375, 0.375, 0.3098], ["As", 0.125, 0.625, 0.3098], ["Sb", 0.375, 0.875, 0.3098], ["As", 0.625, 0.125, 0.3098], ["Sb", 0.875, 0.375, 0.3098], ["As", 0.625, 0.625, 0.3098], ["Sb", 0.875, 0.875, 0.3098], ["Ga", 0.0087, 0.0, 0.2655], ["Ga", 0.2413, 0.25, 0.2655], ["Ga", 0.0087, 0.5, 0.2655], ["Ga", 0.2413, 0.75, 0.2655], ["Ga", 0.5087, 0.0, 0.2655], ["Ga", 0.7413, 0.25, 0.2655], ["Ga", 0.5087, 0.5, 0.2655], ["Ga", 0.7413, 0.75, 0.2655], ["As", 0.125, 0.375, 0.2213], ["Sb", 0.375, 0.125, 0.2213], ["As", 0.125, 0.875, 0.2213], ["Sb", 0.375, 0.625, 0.2213], ["As", 0.625, 0.375, 0.2213], ["Sb", 0.875, 0.125, 0.2213], ["As", 0.625, 0.875, 0.2213], ["Sb", 0.875, 0.625, 0.2213], ["Ga", 0.0087, 0.25, 0.177], ["Ga", 0.2413, 0.0, 0.177], ["Ga", 0.0087, 0.75, 0.177], ["Ga", 0.2413, 0.5, 0.177], ["Ga", 0.5087, 0.25, 0.177], ["Ga", 0.7413, 0.0, 0.177], ["Ga", 0.5087, 0.75, 0.177], ["Ga", 0.7413, 0.5, 0.177], ["As", 0.125, 0.125, 0.1328], ["Sb", 0.375, 0.375, 0.1328], ["As", 0.125, 0.625, 0.1328], ["Sb", 0.375, 0.875, 0.1328], ["As", 0.625, 0.125, 0.1328], ["Sb", 0.875, 0.375, 0.1328], ["As", 0.625, 0.625, 0.1328], ["Sb", 0.875, 0.875, 0.1328], ["Ga", 0.0103, 0.0031, 0.0885], ["Ga", 0.2422, 0.2479, 0.0881], ["Ga", 0.008, 0.5022, 0.088], ["Ga", 0.2366, 0.7495, 0.089], ["Ga", 0.5136, 0.0015, 0.0884], ["Ga", 0.7345, 0.2586, 0.0846], ["Ga", 0.5118, 0.4964, 0.0892], ["Ga", 0.742, 0.7509, 0.0881], ["As", 0.1393, 0.3892, 0.0446], ["Sb", 0.3813, 0.1256, 0.0429], ["As", 0.1303, 0.8808, 0.0453], ["Sb", 0.3791, 0.6234, 0.0475], ["As", 0.6119, 0.3843, 0.0375], ["Sb", 0.8794, 0.1313, 0.0401], ["As", 0.6398, 0.8894, 0.0446], ["Sb", 0.8729, 0.627, 0.0426], ["Ga", 0.046, 0.2428, 0.0074], ["Ga", 0.2981, 0.9567, 0.0031], ["Ga", 0.979, 0.7898, 0.0047], ["Ga", 0.2878, 0.485, 0.9964], ["Ga", 0.4655, 0.2704, 0.9914], ["Ga", 0.7834, 0.9848, 0.9922], ["Ga", 0.515, 0.7583, 0.0095], ["Ga", 0.7077, 0.5458, 0.9972], ["O", 0.1093, 0.5087, 0.4776], ["O", 0.0636, 0.1283, 0.714], ["O", 0.3021, 0.847, 0.7434], ["O", 0.2679, 0.172, 0.9019], ["La", 0.4242, 0.0096, 0.7711], ["Al", 0.1052, 0.6358, 0.5059], ["O", 0.5154, 0.42, 0.4936], ["O", 0.237, 0.0831, 0.7671], ["O", 0.9086, 0.4759, 0.5496], ["O", 0.8374, 0.3919, 0.6215], ["O", 0.5783, 0.3484, 0.5618], ["O", 0.0439, 0.0328, 0.6304], ["La", 0.3886, 0.0918, 0.6516], ["La", 0.6882, 0.7956, 0.9234], ["O", 0.3525, 0.3617, 0.9719], ["La", 0.1815, 0.1393, 0.8389], ["Al", 0.9361, 0.4895, 0.6026], ["O", 0.6499, 0.0415, 0.8651], ["O", 0.4561, 0.3041, 0.654], ["O", 0.3021, 0.6429, 0.7986], ["O", 0.6178, 0.6307, 0.458], ["La", 0.941, 0.9721, 0.5721], ["La", 0.1032, 0.9269, 0.7605], ["O", 0.1163, 0.2097, 0.962], ["La", 0.4563, 0.6927, 0.8544], ["O", 0.1168, 0.3169, 0.5366], ["O", 0.1412, 0.288, 0.7708], ["O", 0.8095, 0.1915, 0.6595], ["O", 0.4828, 0.5818, 0.5623], ["La", 0.2489, 0.8794, 0.5455], ["O", 0.6773, 0.3484, 0.7721], ["O", 0.0766, 0.96, 0.8259], ["O", 0.1388, 0.0586, 0.555], ["O", 0.0041, 0.6071, 0.6781], ["O", 0.1788, 0.7549, 0.4893], ["Al", 0.5768, 0.2858, 0.5111], ["Al", 0.8989, 0.8083, 0.4994], ["O", 0.3965, 0.8402, 0.9853], ["O", 0.454, 0.3944, 0.7349], ["O", 0.6678, 0.7124, 0.8529], ["O", 0.3687, 0.0555, 0.8361], ["O", 0.0943, 0.8193, 0.573], ["Al", 0.8683, 0.6231, 0.5475], ["Al", 0.3034, 0.5988, 0.6871], ["Al", 0.5708, 0.4477, 0.7617], ["O", 0.2053, 0.4898, 0.6989], ["O", 0.9636, 0.9388, 0.4862], ["Al", 0.7761, 0.0577, 0.8927], ["O", 0.8552, 0.948, 0.8701], ["O", 0.1409, 0.1288, 0.4657], ["O", 0.8163, 0.1978, 0.8777], ["La", 0.1204, 0.684, 0.8308], ["O", 0.8301, 0.4234, 0.8793], ["La", 0.5952, 0.7317, 0.5207], ["O", 0.3286, 0.3884, 0.8537], ["O", 0.9937, 0.2246, 0.5993], ["O", 0.4999, 0.4759, 0.8081], ["O", 0.6176, 0.67, 0.9768], ["O", 0.953, 0.929, 0.7066], ["Al", 0.4663, 0.4452, 0.5453], ["La", 0.9314, 0.2902, 0.5322], ["O", 0.9114, 0.3351, 0.8098], ["O", 0.6089, 0.026, 0.7848], ["Al", 0.1873, 0.1903, 0.7352], ["O", 0.4623, 0.1402, 0.7163], ["La", 0.2432, 0.3752, 0.633], ["O", 0.4163, 0.893, 0.6656], ["O", 0.0286, 0.7896, 0.8835], ["O", 0.2339, 0.7245, 0.673], ["La", 0.9039, 0.6756, 0.7329], ["Al", 0.3709, 0.7272, 0.7641], ["O", 0.4859, 0.1728, 0.5216], ["La", 0.6033, 0.7342, 0.7155], ["O", 0.7218, 0.6332, 0.5519], ["O", 0.0602, 0.7372, 0.9618], ["O", 0.5859, 0.9554, 0.4939], ["O", 0.0782, 0.4708, 0.6167], ["O", 0.4097, 0.9836, 0.5904], ["O", 0.5311, 0.714, 0.636], ["O", 0.7715, 0.8115, 0.4727], ["O", 0.2762, 0.7177, 0.8776], ["O", 0.3487, 0.7582, 0.5922], ["La", 0.6978, 0.884, 0.8186], ["O", 0.8381, 0.0863, 0.7605], ["La", 0.7409, 0.7606, 0.6168], ["Al", 0.8681, 0.5164, 0.9184], ["Al", 0.8152, 0.9643, 0.7295], ["O", 0.1143, 0.4946, 0.8165], ["O", 0.5792, 0.847, 0.5787], ["Al", 0.0526, 0.4768, 0.6961], ["O", 0.6464, 0.5773, 0.7543], ["O", 0.0619, 0.7447, 0.7681], ["O", 0.7736, 0.4642, 0.9552], ["Al", 0.9197, 0.2788, 0.6412], ["La", 0.5937, 0.0366, 0.5636], ["O", 0.9007, 0.3642, 0.4632], ["O", 0.9814, 0.4658, 0.7431], ["O", 0.5503, 0.2628, 0.8567], ["O", 0.5312, 0.2116, 0.9463], ["La", 0.6355, 0.3199, 0.629], ["O", 0.6976, 0.2443, 0.4842], ["La", 0.9268, 0.2543, 0.7418], ["O", 0.0712, 0.0412, 0.8988], ["O", 0.5118, 0.8399, 0.8958], ["O", 0.3717, 0.8702, 0.473], ["O", 0.9145, 0.6393, 0.5986], ["La", 0.119, 0.6708, 0.6169], ["O", 0.777, 0.8377, 0.7564], ["O", 0.8601, 0.8572, 0.9776], ["La", 0.4635, 0.0685, 0.8935], ["O", 0.2446, 0.5534, 0.9499], ["O", 0.7317, 0.0185, 0.9414], ["La", 0.659, 0.3293, 0.916], ["Al", 0.1131, 0.1329, 0.6004], ["Al", 0.4298, 0.6368, 0.6073], ["O", 0.2742, 0.2501, 0.6976], ["O", 0.3287, 0.3939, 0.5538], ["La", 0.7614, 0.0277, 0.4774], ["Al", 0.7316, 0.0624, 0.6508], ["Al", 0.1994, 0.4337, 0.5202], ["O", 0.1758, 0.5706, 0.5454], ["O", 0.5653, 0.4785, 0.8843], ["Al", 0.9845, 0.6932, 0.9199], ["O", 0.8157, 0.0967, 0.5348], ["O", 0.3486, 0.5492, 0.6385], ["Al", 0.4572, 0.8469, 0.6149], ["Al", 0.4217, 0.2793, 0.7059], ["O", 0.6053, 0.1275, 0.6278], ["O", 0.4051, 0.6443, 0.7216], ["O", 0.7123, 0.9787, 0.6923], ["O", 0.0143, 0.5456, 0.9124], ["La", 0.2799, 0.4424, 0.7851], ["O", 0.196, 0.9633, 0.6849], ["O", 0.7732, 0.9705, 0.6116], ["Al", 0.055, 0.0117, 0.6806], ["O", 0.8367, 0.6644, 0.917], ["O", 0.2403, 0.9789, 0.9528], ["O", 0.8444, 0.8192, 0.5481], ["Al", 0.005, 0.9344, 0.8719], ["O", 0.27, 0.3381, 0.4811], ["Al", 0.4786, 0.3941, 0.8523], ["Al", 0.9171, 0.3053, 0.8626], ["Al", 0.169, 0.0966, 0.9324], ["La", 0.7203, 0.5414, 0.8275], ["La", 0.2831, 0.1959, 0.5308], ["La", 0.2016, 0.3784, 0.911], ["La", 0.2512, 0.7526, 0.9415], ["Al", 0.9816, 0.4659, 0.7961], ["O", 0.2471, 0.1896, 0.6091], ["O", 0.059, 0.2888, 0.8741], ["O", 0.0065, 0.3382, 0.6788], ["O", 0.7575, 0.7043, 0.6809], ["O", 0.8961, 0.5865, 0.805], ["O", 0.4915, 0.7906, 0.787], ["Al", 0.2894, 0.851, 0.6901], ["O", 0.958, 0.6728, 0.5063], ["La", 0.6872, 0.185, 0.8086]]}, "structure_after_r2scan": {"lattice_angstrom": [[11.814, 0.0, 0.0], [0.0, 11.814, 0.0], [0.0, 0.0, 33.367]], "sites_fractional": [["Ga", 0.0402, 0.0145, 0.4467], ["Ga", 0.2134, 0.2481, 0.4413], ["Ga", 0.9971, 0.4601, 0.4399], ["Ga", 0.2597, 0.7806, 0.4458], ["Ga", 0.478, 0.9544, 0.451], ["Ga", 0.7675, 0.2926, 0.4382], ["Ga", 0.5294, 0.5009, 0.4441], ["Ga", 0.7144, 0.7233, 0.4285], ["As", 0.1196, 0.3653, 0.3919], ["Sb", 0.382, 0.126, 0.408], ["As", 0.1354, 0.8848, 0.3984], ["Sb", 0.3656, 0.6151, 0.4059], ["As", 0.631, 0.3844, 0.3946], ["Sb", 0.8769, 0.1222, 0.3996], ["As", 0.6047, 0.8691, 0.3944], ["Sb", 0.8871, 0.619, 0.3992], ["Ga", 0.004, 0.2427, 0.3512], ["Ga", 0.252, 0.0102, 0.3557], ["Ga", 0.0141, 0.754, 0.3552], ["Ga", 0.2402, 0.5009, 0.3543], ["Ga", 0.5085, 0.2458, 0.3561], ["Ga", 0.7353, 0.9966, 0.3545], ["Ga", 0.4933, 0.7355, 0.3539], ["Ga", 0.7481, 0.5075, 0.3521], ["As", 0.125, 0.125, 0.3098], ["Sb", 0.375, 0.375, 0.3098], ["As", 0.125, 0.625, 0.3098], ["Sb", 0.375, 0.875, 0.3098], ["As", 0.625, 0.125, 0.3098], ["Sb", 0.875, 0.375, 0.3098], ["As", 0.625, 0.625, 0.3098], ["Sb", 0.875, 0.875, 0.3098], ["Ga", 0.0087, 0.0, 0.2655], ["Ga", 0.2413, 0.25, 0.2655], ["Ga", 0.0087, 0.5, 0.2655], ["Ga", 0.2413, 0.75, 0.2655], ["Ga", 0.5087, 0.0, 0.2655], ["Ga", 0.7413, 0.25, 0.2655], ["Ga", 0.5087, 0.5, 0.2655], ["Ga", 0.7413, 0.75, 0.2655], ["As", 0.125, 0.375, 0.2213], ["Sb", 0.375, 0.125, 0.2213], ["As", 0.125, 0.875, 0.2213], ["Sb", 0.375, 0.625, 0.2213], ["As", 0.625, 0.375, 0.2213], ["Sb", 0.875, 0.125, 0.2213], ["As", 0.625, 0.875, 0.2213], ["Sb", 0.875, 0.625, 0.2213], ["Ga", 0.0087, 0.25, 0.177], ["Ga", 0.2413, 0.0, 0.177], ["Ga", 0.0087, 0.75, 0.177], ["Ga", 0.2413, 0.5, 0.177], ["Ga", 0.5087, 0.25, 0.177], ["Ga", 0.7413, 0.0, 0.177], ["Ga", 0.5087, 0.75, 0.177], ["Ga", 0.7413, 0.5, 0.177], ["As", 0.125, 0.125, 0.1328], ["Sb", 0.375, 0.375, 0.1328], ["As", 0.125, 0.625, 0.1328], ["Sb", 0.375, 0.875, 0.1328], ["As", 0.625, 0.125, 0.1328], ["Sb", 0.875, 0.375, 0.1328], ["As", 0.625, 0.625, 0.1328], ["Sb", 0.875, 0.875, 0.1328], ["Ga", 0.0087, 0.0051, 0.0885], ["Ga", 0.2411, 0.2486, 0.0881], ["Ga", 0.0068, 0.5023, 0.0879], ["Ga", 0.2361, 0.749, 0.0894], ["Ga", 0.5143, 0.002, 0.0884], ["Ga", 0.734, 0.2586, 0.0846], ["Ga", 0.5113, 0.4961, 0.0895], ["Ga", 0.7418, 0.7504, 0.0882], ["As", 0.14, 0.3917, 0.0448], ["Sb", 0.3785, 0.1233, 0.0436], ["As", 0.1283, 0.8798, 0.0467], ["Sb", 0.3773, 0.6222, 0.0483], ["As", 0.6089, 0.3816, 0.0384], ["Sb", 0.8765, 0.1314, 0.0397], ["As", 0.6392, 0.8888, 0.0445], ["Sb", 0.8695, 0.624, 0.043], ["Ga", 0.0439, 0.2454, 0.0085], ["Ga", 0.2949, 0.9531, 0.0046], ["Ga", 0.979, 0.7859, 0.0065], ["Ga", 0.2883, 0.4866, 0.9959], ["Ga", 0.4615, 0.2667, 0.9921], ["Ga", 0.7827, 0.981, 0.9922], ["Ga", 0.5127, 0.7567, 0.0102], ["Ga", 0.7031, 0.5422, 0.998], ["O", 0.0927, 0.5018, 0.4813], ["O", 0.0584, 0.1277, 0.7161], ["O", 0.2935, 0.8478, 0.7428], ["O", 0.2636, 0.1665, 0.9031], ["La", 0.4173, 0.0077, 0.7708], ["Al", 0.0942, 0.6328, 0.5074], ["O", 0.5109, 0.42, 0.4927], ["O", 0.2306, 0.0845, 0.7687], ["O", 0.8963, 0.4616, 0.5527], ["O", 0.8238, 0.3967, 0.6278], ["O", 0.5762, 0.3511, 0.5608], ["O", 0.0341, 0.0429, 0.6313], ["La", 0.3801, 0.094, 0.6527], ["La", 0.6856, 0.7912, 0.9223], ["O", 0.351, 0.3605, 0.9734], ["La", 0.1795, 0.1304, 0.8408], ["Al", 0.9243, 0.486, 0.6056], ["O", 0.6485, 0.0373, 0.8657], ["O", 0.4508, 0.3136, 0.6565], ["O", 0.2941, 0.6456, 0.7975], ["O", 0.6139, 0.6287, 0.4568], ["La", 0.9299, 0.9799, 0.573], ["La", 0.0937, 0.9284, 0.7602], ["O", 0.1133, 0.2061, 0.9637], ["La", 0.4519, 0.6898, 0.8522], ["O", 0.1223, 0.3175, 0.5438], ["O", 0.1341, 0.2901, 0.7713], ["O", 0.7973, 0.1901, 0.6603], ["O", 0.4766, 0.5876, 0.5606], ["La", 0.2317, 0.8809, 0.5458], ["O", 0.6655, 0.359, 0.7791], ["O", 0.0759, 0.941, 0.8278], ["O", 0.128, 0.0642, 0.5556], ["O", 0.9929, 0.6078, 0.6781], ["O", 0.1682, 0.7502, 0.4893], ["Al", 0.5713, 0.2859, 0.5104], ["Al", 0.8868, 0.8088, 0.5011], ["O", 0.3925, 0.8376, 0.9866], ["O", 0.4415, 0.391, 0.74], ["O", 0.6625, 0.7077, 0.8528], ["O", 0.3641, 0.0461, 0.8373], ["O", 0.0774, 0.8231, 0.5741], ["Al", 0.8575, 0.6039, 0.5471], ["Al", 0.2933, 0.6009, 0.6858], ["Al", 0.5579, 0.4537, 0.7642], ["O", 0.1968, 0.4909, 0.6975], ["O", 0.9604, 0.9341, 0.4865], ["Al", 0.7756, 0.052, 0.8925], ["O", 0.8531, 0.9382, 0.8716], ["O", 0.1265, 0.1333, 0.4667], ["O", 0.8141, 0.1926, 0.8769], ["La", 0.1158, 0.6925, 0.8296], ["O", 0.8263, 0.4181, 0.8809], ["La", 0.5903, 0.7403, 0.5174], ["O", 0.3217, 0.3841, 0.854], ["O", 0.9799, 0.2305, 0.5994], ["O", 0.4905, 0.4867, 0.8111], ["O", 0.616, 0.668, 0.9784], ["O", 0.9456, 0.9324, 0.706], ["Al", 0.4658, 0.4492, 0.5445], ["La", 0.9412, 0.284, 0.5282], ["O", 0.9059, 0.3389, 0.8105], ["O", 0.6011, 0.0259, 0.7862], ["Al", 0.1823, 0.1914, 0.7361], ["O", 0.4531, 0.1424, 0.7174], ["La", 0.2382, 0.3779, 0.6323], ["O", 0.4066, 0.8943, 0.6651], ["O", 0.0305, 0.7806, 0.888], ["O", 0.2219, 0.7266, 0.6731], ["La", 0.8935, 0.6742, 0.7327], ["Al", 0.3634, 0.7276, 0.7626], ["O", 0.4812, 0.1736, 0.5229], ["La", 0.5929, 0.7356, 0.7133], ["O", 0.717, 0.6398, 0.5494], ["O", 0.0612, 0.7265, 0.9653], ["O", 0.579, 0.9544, 0.4943], ["O", 0.0663, 0.4716, 0.6203], ["O", 0.4, 0.9881, 0.5902], ["O", 0.5194, 0.716, 0.635], ["O", 0.7663, 0.8075, 0.4709], ["O", 0.2742, 0.7165, 0.8768], ["O", 0.3356, 0.7624, 0.5915], ["La", 0.6917, 0.88, 0.8176], ["O", 0.8337, 0.086, 0.7613], ["La", 0.7291, 0.7623, 0.6141], ["Al", 0.8628, 0.5081, 0.9209], ["Al", 0.8086, 0.9658, 0.7293], ["O", 0.1059, 0.4999, 0.8187], ["O", 0.5651, 0.8476, 0.5777], ["Al", 0.0442, 0.4762, 0.6945], ["O", 0.6347, 0.5789, 0.7525], ["O", 0.0511, 0.7468, 0.7669], ["O", 0.766, 0.4565, 0.9569], ["Al", 0.9073, 0.278, 0.6426], ["La", 0.5848, 0.0366, 0.5645], ["O", 0.8901, 0.3638, 0.4622], ["O", 0.9784, 0.4676, 0.7432], ["O", 0.5435, 0.2614, 0.8566], ["O", 0.5282, 0.2054, 0.9479], ["La", 0.6288, 0.3203, 0.6288], ["O", 0.6845, 0.2368, 0.4814], ["La", 0.9243, 0.2553, 0.7431], ["O", 0.0683, 0.0341, 0.9], ["O", 0.5086, 0.8376, 0.8975], ["O", 0.3658, 0.8665, 0.4743], ["O", 0.9014, 0.6352, 0.5976], ["La", 0.1066, 0.6707, 0.6177], ["O", 0.7729, 0.8386, 0.7561], ["O", 0.8642, 0.8566, 0.979], ["La", 0.4605, 0.0598, 0.8942], ["O", 0.2456, 0.5538, 0.9496], ["O", 0.7313, 0.0138, 0.9415], ["La", 0.6528, 0.3233, 0.9162], ["Al", 0.1025, 0.1417, 0.6004], ["Al", 0.4187, 0.6405, 0.6051], ["O", 0.2668, 0.2515, 0.6981], ["O", 0.3293, 0.3969, 0.5545], ["La", 0.7585, 0.0247, 0.4795], ["Al", 0.7176, 0.0627, 0.6522], ["Al", 0.1974, 0.4333, 0.5228], ["O", 0.1681, 0.5704, 0.547], ["O", 0.5577, 0.4725, 0.8866], ["Al", 0.9848, 0.6809, 0.9235], ["O", 0.8241, 0.1107, 0.5331], ["O", 0.3365, 0.5547, 0.6367], ["Al", 0.4449, 0.85, 0.6139], ["Al", 0.4132, 0.2825, 0.7073], ["O", 0.5917, 0.1267, 0.6293], ["O", 0.3962, 0.6447, 0.7202], ["O", 0.7012, 0.9791, 0.6938], ["O", 0.0102, 0.5311, 0.9184], ["La", 0.2688, 0.443, 0.7861], ["O", 0.1886, 0.9664, 0.6847], ["O", 0.759, 0.9732, 0.6124], ["Al", 0.0484, 0.0161, 0.6808], ["O", 0.836, 0.6566, 0.9198], ["O", 0.2354, 0.9767, 0.9549], ["O", 0.8121, 0.8519, 0.5439], ["Al", 0.0029, 0.9241, 0.8742], ["O", 0.2606, 0.3372, 0.4831], ["Al", 0.4715, 0.3933, 0.8531], ["Al", 0.9133, 0.3024, 0.8627], ["Al", 0.1644, 0.0932, 0.9337], ["La", 0.7178, 0.532, 0.8279], ["La", 0.2827, 0.1955, 0.5334], ["La", 0.1943, 0.3783, 0.9107], ["La", 0.2481, 0.7541, 0.9402], ["Al", 0.9768, 0.4687, 0.7961], ["O", 0.2389, 0.1909, 0.6106], ["O", 0.0547, 0.2837, 0.8746], ["O", 0.9959, 0.335, 0.6803], ["O", 0.7466, 0.7065, 0.6785], ["O", 0.8878, 0.5866, 0.8046], ["O", 0.4848, 0.7912, 0.7851], ["Al", 0.2796, 0.8526, 0.6895], ["O", 0.9469, 0.6742, 0.5112], ["La", 0.6814, 0.1844, 0.8097]]}, "definitions": "The barrier for holes is the channel's valence edge less the insulator's, and that for electrons is the insulator's conduction edge less the channel's. By our own rule, the glass's valence edge passes over one filled level for every 20 anions, which in oxides usually puts it 0.2 to 0.7 eV under the highest, and with nitrogen can put it further. Its conduction edge passes over up to as many empty levels that are spread over fewer than ten atoms.", "run_times": ["r²SCAN and HSE06 on the channel's crystal in our DFT code (8 atoms): 91 s on 16 vCPUs (AMD EPYC).", "melt, quench and vibrations of the glass with PET-MAD, 6 runs (105 atoms): 854 to 948 s each on 4 vCPUs (Intel Xeon).", "r²SCAN relaxation of the glass in our DFT code, 6 runs (105 atoms): 147 to 746 s each on 16 vCPUs (AMD EPYC, Intel Xeon).", "levels of the glass in our DFT code, once with HSE06 and twice with dielectric-dependent PBE0, 6 runs (105 atoms): 318 to 396 s each on 16 vCPUs (AMD EPYC, Intel Xeon).", "melt and quench of the insulator on the channel with PET-MAD, 10 runs (245 atoms): 863 to 1,622 s each on 16 vCPUs (AMD EPYC, Intel Xeon).", "r²SCAN relaxation of the stack in our DFT code, 10 runs (245 atoms): 279 to 621 s each on 16 vCPUs (AMD EPYC, Intel Xeon)."]}